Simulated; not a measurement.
{"formula": "SrC2", "space_group": "I4/mmm", "property": "relaxed structure and ground state", "method": {"name": "r²SCAN", "program": "VASP 6.6.1", "in_general": "The crystal is relaxed with density functional theory in VASP, a plane-wave PAW code, using r²SCAN, a meta-GGA functional, with spin. DFT starts from a learned potential's guess (PET-MAD or PET-OMat) where that lies near the starting structure, and from the starting structure too where the guess goes far. A few collinear magnetic orders are tried wherever a moment survives, and the relaxation keeps the starting symmetry unless such an order lowers it. All this is at 0 K, for perfectly ordered crystals, without zero-point energy, spin–orbit coupling, a Hubbard U or long-range dispersion forces. VASP gives the energies, forces and stresses, and our own optimiser moves the atoms and the cell, with the stress corrected for the finite cutoff."}, "values": {"volume_Å3_per_atom": 19.07, "density_g_per_cm3": 3.24, "formation_energy_eV_per_atom": -0.133, "cohesive_energy_eV_per_atom": 5.81, "band_gap_eV": 2.0, "least_direct_gap_eV": 2.79, "magnetic_order": "none"}, "structure": {"cell": {"a": 4.1, "c": 6.805}, "sites": [["Sr", "2a", 0, 0, 0], ["C", "4e", 0, 0, 0.4079]], "relaxed_in": "r²SCAN", "starting_structure": "a calculated one from the Materials Project", "before_relaxation": {"space_group": "I4/mmm", "cell": {"a": 4.098, "c": 6.813}, "sites": [["Sr", "2a", 0, 0, 0], ["C", "4e", 0, 0, 0.4079]]}}, "notes_on_the_results": {"notes": ["Relaxed SrC₂: space group I4/mmm, 3 atoms in the primitive cell, 19.07 Å³ per atom, 3.24 g/cm³", "Neighbours: Sr has 10 C (2 at 2.78 and 8 at 2.97 Å). C has 1 C at 1.25 Å and 5 Sr (1 at 2.78 and 4 at 2.97 Å).", "Formation energy: −0.133 eV per atom, from fcc Sr (space group Fm-3m, ferromagnetic in r²SCAN, unlike the real metal; the moments lower it by about 8 meV per atom) and graphite (space group P6_3/mmc).", "Cohesive energy: 5.81 eV per atom, from free atoms. The elements' own are Sr 1.79, C 7.61.", "Magnetism: no moments survive from a start with parallel spins.", "Band gap (r²SCAN): 2.00 eV, indirect, from a point near k = (0.02, 0, 0.8) to the zone-boundary point k = (0.5, 0.5, 0). The least direct gap is 2.79 eV, at the zone-boundary point k = (0.5, 0.5, 0). Here k is in the reciprocal axes of the conventional cell."]}, "run_times": {"this_calculation": ["VASP, r²SCAN single point, 2 runs (3 atoms): 19 s (75 k-points, spin-polarised, light settings) and 26 s (300 k-points) on 4 vCPUs.", "The learned potential PET-OMat, finite-difference Hessian to precondition DFT's relaxation (3 atoms): 11 s on 4 vCPUs (AMD EPYC).", "VASP, r²SCAN relaxation (3 atoms, 75 k-points, 3 steps): 51 s on 4 vCPUs (AMD EPYC).", "VASP, r²SCAN single point with band energies (3 atoms, 144 k-points, bands at 129 k-points): 56 s on 4 vCPUs (AMD EPYC).", "Together these used 11 vCPU-minutes."]}}